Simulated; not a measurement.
{"formula": "LiCaYS3", "space_group": "C2/m", "property": "refractive index and optical absorption", "method": {"name": "r²SCAN by independent particles, moved to HSE06's gap, without excitons, local fields, phonons or spin–orbit coupling", "program": "dft", "known_error": "In our tests on 54 crystals with direct gaps over 1.2 eV, it missed the refractive index measured below the gap by 3% on average, while Abbe numbers were about a quarter too high, and absorption near the edge was often only half the measured."}, "notes": ["The onsets share the error of HSE06's gap. In our tests on 150 semiconductors to which it gave 1 to 4 eV, HSE06 missed the measured gap by 0.3 eV on average, and was up to about 1 eV too narrow in ionic ones.", "Coordinates of k are in the reciprocal axes of the conventional cell.", "The remaining notes are on the crystal's structure and ground state.", "The gap in r²SCAN is typically 20 to 30% too narrow, by our tests."], "structure": {"cell": {"a": 16.785, "b": 3.868, "c": 8.095, "beta": 104.28}, "sites": [["Li", "4i", -0.0011, 0, 0.7], ["Ca", "4i", 0.3692, 0, 0.9359], ["Y", "4i", 0.3339, 0, 0.4063], ["S", "2a", 0, 0, 0], ["S", "2d", 0, 0.5, 0.5], ["S", "4i", 0.1664, 0, 0.352], ["S", "4i", 0.1766, 0, 0.8291]], "relaxed_in": "r²SCAN", "starting_structure": "a calculated one from the Open Quantum Materials Database"}, "values": {"refractive_index_at_long_wavelengths": 2.28, "electronic_permittivity": 5.2, "refractive_index_at_589_nm": 2.4, "refractive_index_at_589_nm_by_polarisation": {"at 8° from c": 2.37, "along b": 2.41, "nearly perpendicular to the bc plane": 2.41}, "birefringence_at_long_wavelengths": 0.04, "birefringence_at_589_nm": 0.047, "abbe_number": null, "onset_of_direct_absorption_at_1_per_μm_eV": 3.28, "onset_above_band_gap_eV": 0.83, "onset_of_direct_absorption_at_10_per_μm_eV": 3.74, "direct_absorption_at_589_nm_per_μm": 0, "efficiency_of_an_ideal_solar_cell_0.5_μm_thick_by_direct_absorption_percent": 3.4}, "ground_state": {"method": "r²SCAN", "program": "dft", "energy_above_hull_meV_per_atom": 40, "magnetic_order": "none"}, "notes_on_the_results": {"notes": ["Every transition is moved up by 0.55 eV, which makes the least direct gap 2.69 eV, as in HSE06. The band gap in HSE06 is 2.45 eV, and without phonons nothing is absorbed between the two.", "The transition across r²SCAN's least direct gap, at the zone-boundary point k = (1, 0, 0), is weak: its Kane energy 2|p|²/m is 0.02 eV, as a mean over polarisations. The first transition at that point whose mean Kane energy is 1 eV or more lies 0.99 eV higher.", "Direct absorption that is under 1 per μm, but can still matter in a thick piece, begins at the least direct gap of 2.69 eV.", "Some polarisation reaches 1 per μm at 2.90 eV, and at 3.36 eV all of them do, a spread of 0.46 eV. The first polarisation lies at 28° from a and the last at 23° from a, 51° apart. In between, the strongest absorption falls back to 1.2 per μm, at 3.21 eV.", "Up to 10 eV, the mean ε₂, smoothed by 0.1 eV, has a peak of 7.6 at 7.3 eV.", "The mean index rises by 0.0980 from 656 to 486 nm, for an Abbe number of 14.3, which doesn't count, since the crystal absorbs at or near those wavelengths.", "Sunlight (AM1.5G) offers 6.8 mA/cm² above the band gap of 2.45 eV, of which a film 500 nm thick on a mirror, with no reflection at its front, absorbs 1.7 by direct transitions. With only the radiative loss of a perfect absorber with that gap, a film's efficiency would be 3.4%."]}, "run_times": {"this_property": ["HSE06 single point with band energies (12 atoms, 36 k-points, bands at 4 k-points): 18 s on 16 vCPUs (Intel Xeon).", "r²SCAN single point with independent-particle optics (12 atoms, 80 k-points, 111 bands, k·p interpolation between the k-points): 2.8 min on 4 vCPUs (Intel Xeon).", "r²SCAN single point with independent-particle optics (12 atoms, 80 k-points, 1 k-point for the optics, 41 empty bands): 11 s on 4 vCPUs (AMD EPYC).", "Together these used 17 vCPU-minutes."]}}